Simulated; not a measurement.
{"material": "amorphous SiO₂/largely crystalline HfO₂ with an oxide layer of 50% Sc and 50% Te", "family": "dipole layers between amorphous silica and largely crystalline hafnia", "design": {"dopant": "Sc", "codopant": "Te", "share": 50}, "added_cations_1e14_per_cm2": {"Sc": 3.63, "Te": 3.63}, "method": "Learned potentials made this structure. NEP89 quenched the two films, and PET-MAD relaxed them, and then, with every mass set to 25 u, melted the middle of the stack at 5000 K, held it at 3200 K for 4.5 ps, cooled it to 1400 K in 9 ps and then to 100 K, and relaxed it. r²SCAN at 500 eV (PAW, Γ point, dipole correction) then relaxed it for up to 12 steps, towards 0.12 eV/Å. Atoms tagged 0 stayed where the potentials put them, and those tagged 2 moved as one body. The undoped stacks' and crystalline oxides' values were calculated beforehand in the DFT code, with the same PAW files. A threshold shift is the vacuum step of a blank, which is the same stack with a layer of HfO₂, less this stack's.", "check_against_measurements": "This method missed its check: for six elements, differences between mean shifts were 0.32 V off, where 0.25 was allowed and predicting no change gives 0.44. That supports a large change's direction, and not its size. The other quantities are unchecked. Measured with Sc alone, in other stacks: −0.05 V for a whole film of its oxide, with fixed charge taken out (Adachi et al., ECS Transactions 11(4), 157, 2007). No measured shift was compared for Te.", "limits": "There is no silicon channel, gate metal or fixed charge, and the layer was put at the interface by hand. The potentials have no explicit long-range electrostatics. PET-MAD's energies favour large dipoles more than r²SCAN's do, so it probably exaggerates differences between layers. The slab's free faces can set its gap. The melt's height is fixed by an assumed volume for each oxide, which the added thickness mostly repeats.", "note": "This is one small glass. Its step scatters from glass to glass by 0.6 to 1.2 V, depending on the layer, so only the mean of many is a prediction. A state's shares are as the DFT code divides it among the atoms, and another division would give other shares.", "zero_of_the_shifts": "The blank only adds HfO₂ to HfO₂, which should shift nothing, yet its vacuum step lies 0.26 ± 0.05 V from that of the stack with no layer, for an unknown cause. So the zero of these shifts is unsure by about that much, and those from the blank were mostly more negative than the measured ones.", "threshold_shift_of_all_cells_V": {"mean": -0.511, "standard_error": 0.065, "cells": 126, "mean_from_the_stack_with_no_layer": -0.248}, "r2SCAN": {"vacuum_step_hafnia_less_silica_eV": -0.535, "slab_gap_eV": 3.52, "highest_filled_state_shares": {"O": 0.93, "Si": 0.0, "Hf": 0.03, "Te": 0.01, "Sc": 0.02}, "lowest_empty_state_shares": {"O": 0.42, "Si": 0.0, "Hf": 0.02, "Te": 0.47, "Sc": 0.08}, "threshold_shift_V": -0.958, "largest_force_left_eV_per_angstrom": 0.076, "dopants": {"Sc": {"effective_coordination_number": 4.7, "oxygen_bond_angstrom": 2.063, "share_of_its_oxygens_on_Si": 0.06, "share_of_its_oxygens_on_Hf": 0.5}, "Te": {"effective_coordination_number": 2.96, "oxygen_bond_angstrom": 1.88, "share_of_its_oxygens_on_Si": 0.08, "share_of_its_oxygens_on_Hf": 0.33}}, "Si_O_Si_bridges": 47, "oxygens_on_one_Si": 2, "O_O_bonds": 0}, "HSE06_on_that_structure": {"vacuum_step_hafnia_less_silica_eV": -0.549, "slab_gap_eV": 4.52}, "structure_from_the_learned_potentials": {"cell_angstrom": [10.5, 10.5, 30.0], "elements": "O Si Si O O Si Si O O Si O O Si O O O O O Si O O O O O O O O O Si O O Si O O O Si Si O O O Si O O O Si O O Si O O Si Si Si O Si O O O O Si O O Si Si Si O Si Si O O O O Hf Hf O Hf Hf O O O Hf Hf O O O O O O O O O O Hf O O O Hf Hf Hf O O O O O O Hf O Hf O O O O O O O O O Hf Hf Hf O O O Hf O O O Hf O O Hf Hf Hf O O Hf O O Hf O O Hf O Hf O O Te O O Sc O O Sc O O Te O Sc O O O Te Te O Sc O", "tags": "1000101111101001001100001010101011101111000010000101110001101010001001101211121122121222121222211212211122211212112222212111111212112122221111221111111111111111111111", "positions_angstrom": [[10.234, 0.101, 10.214], [2.773, 7.508, 6.36], [5.548, 6.995, 7.164], [3.584, 1.217, 8.105], [2.598, 1.568, 10.519], [3.217, 6.475, 8.871], [10.455, 5.092, 10.877], [2.947, 2.777, 12.822], [4.366, 10.17, 10.268], [4.54, 9.856, 11.874], [8.319, 2.517, 9.466], [2.497, 7.604, 7.96], [2.392, 1.416, 12.125], [8.548, 8.969, 6.202], [0.393, 4.509, 6.939], [10.364, 9.052, 12.406], [6.854, 7.806, 7.676], [10.115, 5.268, 9.302], [3.927, 1.137, 9.673], [4.465, 8.312, 12.324], [9.142, 8.653, 8.773], [6.147, 5.694, 6.403], [2.276, 0.732, 5.973], [8.913, 0.657, 7.74], [1.477, 4.586, 11.219], [10.33, 0.14, 5.595], [0.815, 1.069, 12.424], [8.212, 4.478, 7.646], [10.182, 0.043, 11.842], [4.796, 1.503, 5.823], [9.301, 4.059, 11.419], [2.027, 4.667, 6.893], [2.916, 6.619, 10.433], [8.684, 0.333, 12.369], [5.146, 2.152, 10.061], [0.05, 9.358, 9.193], [5.378, 3.75, 9.843], [3.33, 0.167, 12.616], [5.994, 10.484, 12.343], [1.95, 7.764, 12.7], [6.69, 4.342, 7.103], [7.545, 0.778, 5.479], [4.416, 7.71, 6.208], [2.776, 3.269, 6.483], [7.279, 0.671, 11.638], [5.593, 3.934, 8.246], [2.401, 5.958, 5.925], [9.656, 5.201, 7.755], [9.346, 6.672, 7.144], [7.304, 2.287, 11.854], [8.824, 0.057, 6.208], [2.977, 5.248, 11.332], [0.701, 7.87, 11.702], [0.912, 8.35, 10.149], [1.202, 10.078, 6.3], [2.55, 5.073, 8.381], [4.798, 6.534, 8.525], [10.323, 6.503, 11.66], [4.106, 4.392, 10.574], [6.364, 1.635, 6.236], [6.736, 4.352, 10.519], [6.475, 1.238, 7.818], [7.971, 3.347, 10.821], [3.366, 1.736, 6.59], [7.773, 1.135, 8.802], [0.888, 9.844, 7.891], [3.437, 7.388, 13.244], [8.456, 7.984, 7.468], [6.737, 3.186, 5.991], [3.502, 5.77, 12.788], [7.357, 0.218, 10.076], [1.851, 8.677, 5.707], [4.68, 3.278, 20.403], [4.536, 2.142, 24.095], [1.01, 9.504, 19.064], [8.064, 3.077, 20.394], [1.186, 8.08, 20.402], [2.784, 0.994, 24.519], [4.587, 9.616, 18.742], [8.142, 6.973, 18.753], [2.782, 10.06, 22.992], [6.288, 10.058, 22.99], [0.344, 3.916, 18.734], [4.535, 3.395, 22.513], [3.684, 7.618, 14.799], [6.287, 8.686, 24.46], [9.785, 8.684, 24.471], [8.046, 8.647, 22.508], [6.279, 9.735, 20.865], [2.783, 6.246, 24.52], [5.896, 9.394, 16.084], [4.535, 0.671, 22.704], [9.783, 4.805, 22.996], [8.035, 5.923, 22.7], [6.286, 0.993, 24.518], [4.747, 4.493, 18.813], [8.002, 8.366, 20.304], [4.535, 7.393, 24.092], [2.991, 5.644, 18.69], [1.027, 8.647, 22.508], [8.037, 3.397, 22.511], [9.539, 9.834, 20.822], [7.704, 9.562, 18.653], [6.215, 7.201, 20.326], [1.034, 0.674, 22.703], [2.782, 4.806, 22.998], [4.534, 5.92, 22.705], [0.903, 3.212, 20.474], [6.319, 4.566, 20.849], [6.286, 3.435, 24.466], [8.206, 1.509, 19.016], [8.037, 0.674, 22.7], [2.401, 4.727, 17.072], [9.804, 7.289, 20.576], [1.034, 3.396, 22.516], [2.781, 8.686, 24.46], [6.285, 6.245, 24.519], [8.037, 2.141, 24.094], [6.285, 4.807, 22.995], [6.435, 5.72, 18.894], [4.536, 8.645, 22.508], [5.991, 1.351, 17.388], [2.89, 9.724, 20.809], [6.268, 0.603, 19.147], [1.423, 3.109, 14.983], [9.78, 4.605, 20.898], [8.012, 4.43, 18.912], [8.036, 7.393, 24.091], [3.017, 7.113, 20.449], [9.781, 3.433, 24.47], [9.988, 0.549, 19.358], [2.775, 0.212, 18.935], [1.032, 7.394, 24.093], [2.757, 4.256, 20.603], [9.782, 6.241, 24.52], [9.785, 10.055, 22.994], [9.785, 0.99, 24.521], [1.032, 5.922, 22.704], [4.578, 8.395, 20.372], [7.933, 0.432, 15.244], [9.766, 2.034, 20.821], [9.733, 5.743, 19.118], [2.785, 3.436, 24.471], [1.034, 2.14, 24.098], [4.122, 1.624, 19.43], [1.12, 6.554, 18.933], [3.243, 3.326, 14.696], [6.736, 2.711, 14.834], [3.852, 1.651, 15.247], [0.648, 3.746, 16.782], [9.366, 2.797, 16.192], [9.978, 10.227, 17.108], [7.934, 9.417, 16.617], [1.392, 1.409, 19.853], [4.402, 6.998, 18.109], [8.517, 2.166, 14.661], [1.475, 1.496, 17.36], [4.299, 8.382, 16.584], [9.782, 5.506, 16.911], [6.32, 2.038, 20.607], [8.512, 7.742, 15.769], [1.083, 0.124, 16.149], [8.283, 5.889, 15.789], [6.721, 5.757, 16.808], [5.781, 0.966, 15.588], [2.609, 9.693, 16.93]]}, "structure_after_r2SCAN": {"cell_angstrom": [10.5, 10.5, 30.0], "elements": "O Si Si O O Si Si O O Si O O Si O O O O O Si O O O O O O O O O Si O O Si O O O Si Si O O O Si O O O Si O O Si O O Si Si Si O Si O O O O Si O O Si Si Si O Si Si O O O O Hf Hf O Hf Hf O O O Hf Hf O O O O O O O O O O Hf O O O Hf Hf Hf O O O O O O Hf O Hf O O O O O O O O O Hf Hf Hf O O O Hf O O O Hf O O Hf Hf Hf O O Hf O O Hf O O Hf O Hf O O Te O O Sc O O Sc O O Te O Sc O O O Te Te O Sc O", "tags": "1000101111101001001100001010101011101111000010000101110001101010001001101211121122121222121222211212211122211212112222212111111212112122221111221111111111111111111111", "positions_angstrom": [[10.222, 0.1, 10.203], [2.773, 7.508, 6.36], [5.548, 6.995, 7.164], [3.584, 1.217, 8.105], [2.57, 1.577, 10.53], [3.217, 6.475, 8.871], [10.425, 5.076, 10.88], [2.785, 2.801, 12.862], [4.307, 10.148, 10.264], [4.496, 9.842, 11.876], [8.31, 2.511, 9.466], [2.497, 7.604, 7.96], [2.349, 1.424, 12.144], [8.548, 8.969, 6.202], [0.393, 4.509, 6.939], [10.27, 9.018, 12.373], [6.854, 7.806, 7.676], [10.115, 5.268, 9.302], [3.89, 1.13, 9.686], [4.392, 8.313, 12.374], [9.142, 8.653, 8.773], [6.147, 5.694, 6.403], [2.276, 0.732, 5.973], [8.913, 0.657, 7.74], [1.451, 4.599, 11.209], [10.33, 0.14, 5.595], [0.792, 1.002, 12.428], [8.212, 4.478, 7.646], [10.145, 0.024, 11.831], [4.796, 1.503, 5.823], [9.275, 4.036, 11.413], [2.027, 4.667, 6.893], [2.916, 6.612, 10.427], [8.65, 0.331, 12.351], [5.122, 2.139, 10.052], [0.05, 9.358, 9.193], [5.355, 3.737, 9.844], [3.335, 0.205, 12.626], [5.974, 10.429, 12.289], [1.876, 7.745, 12.671], [6.69, 4.342, 7.103], [7.545, 0.778, 5.479], [4.416, 7.71, 6.208], [2.776, 3.269, 6.483], [7.248, 0.637, 11.607], [5.593, 3.934, 8.246], [2.401, 5.958, 5.925], [9.656, 5.201, 7.755], [9.346, 6.672, 7.144], [7.24, 2.256, 11.82], [8.824, 0.057, 6.208], [2.957, 5.241, 11.332], [0.631, 7.85, 11.683], [0.894, 8.335, 10.14], [1.202, 10.078, 6.3], [2.55, 5.073, 8.381], [4.798, 6.534, 8.525], [10.25, 6.49, 11.642], [4.084, 4.377, 10.574], [6.364, 1.635, 6.236], [6.715, 4.339, 10.518], [6.475, 1.238, 7.818], [7.943, 3.33, 10.824], [3.366, 1.736, 6.59], [7.773, 1.135, 8.802], [0.888, 9.844, 7.891], [3.345, 7.367, 13.253], [8.456, 7.984, 7.468], [6.737, 3.186, 5.991], [3.467, 5.768, 12.781], [7.353, 0.192, 10.047], [1.851, 8.677, 5.707], [4.088, 2.972, 20.365], [3.953, 1.785, 24.046], [0.41, 9.185, 18.991], [7.475, 2.774, 20.34], [0.593, 7.779, 20.354], [2.202, 0.636, 24.47], [4.023, 9.331, 18.687], [7.565, 6.68, 18.731], [2.2, 9.702, 22.943], [5.705, 9.701, 22.941], [-0.098, 3.713, 18.679], [3.952, 3.038, 22.464], [3.48, 7.559, 14.819], [5.705, 8.328, 24.411], [9.203, 8.327, 24.422], [7.464, 8.29, 22.459], [5.698, 9.398, 20.799], [2.2, 5.889, 24.471], [5.421, 9.327, 16.241], [3.953, 0.313, 22.655], [9.2, 4.447, 22.947], [7.452, 5.566, 22.651], [5.704, 0.636, 24.469], [4.155, 4.227, 18.8], [7.435, 8.044, 20.275], [3.952, 7.035, 24.043], [2.406, 5.365, 18.688], [0.444, 8.289, 22.459], [7.455, 3.04, 22.462], [8.978, 9.491, 20.793], [7.268, 9.31, 18.628], [5.64, 6.876, 20.298], [0.452, 0.316, 22.654], [2.199, 4.449, 22.949], [3.951, 5.563, 22.656], [0.312, 2.888, 20.414], [5.766, 4.232, 20.795], [5.704, 3.077, 24.417], [7.602, 1.245, 18.938], [7.455, 0.316, 22.651], [1.925, 4.509, 16.982], [9.229, 6.953, 20.553], [0.451, 3.038, 22.467], [2.198, 8.328, 24.411], [5.702, 5.888, 24.47], [7.455, 1.783, 24.045], [5.702, 4.45, 22.946], [5.877, 5.403, 18.866], [3.954, 8.288, 22.459], [5.27, 1.306, 17.523], [2.292, 9.386, 20.746], [5.711, 0.303, 19.121], [0.954, 3.092, 14.838], [9.205, 4.258, 20.833], [7.46, 4.134, 18.853], [7.454, 7.035, 24.042], [2.418, 6.788, 20.451], [9.198, 3.075, 24.421], [9.337, 0.206, 19.3], [2.174, -0.093, 18.934], [0.449, 7.036, 24.044], [2.169, 3.943, 20.582], [9.199, 5.884, 24.472], [9.203, 9.697, 22.945], [9.202, 0.632, 24.472], [0.45, 5.564, 22.656], [3.996, 8.046, 20.303], [7.349, 0.312, 15.261], [9.171, 1.704, 20.744], [9.173, 5.453, 19.075], [2.202, 3.078, 24.422], [0.452, 1.782, 24.049], [3.449, 1.306, 19.524], [0.546, 6.304, 18.866], [2.79, 3.328, 14.782], [6.223, 2.643, 14.976], [3.327, 1.621, 15.291], [0.172, 3.501, 16.714], [8.883, 2.562, 16.209], [9.489, 10.071, 17.015], [7.449, 9.222, 16.571], [0.726, 1.103, 19.673], [3.809, 6.772, 18.176], [7.958, 2.028, 14.708], [0.977, 1.413, 17.163], [3.841, 8.256, 16.696], [9.202, 5.278, 16.873], [5.732, 1.718, 20.561], [7.923, 7.503, 15.726], [0.582, -0.017, 16.064], [7.702, 5.657, 15.768], [6.141, 5.55, 16.781], [5.223, 0.913, 15.721], [2.058, 9.53, 16.879]]}, "run_times": ["melt and quench of 2 cells with the learned potential PET-MAD, 64 runs (166 atoms): 2,055 to 4,814 s each on 4 vCPUs (AMD EPYC, Intel Xeon).", "r²SCAN relaxation, 128 runs (166 atoms): 116 to 928 s each on 16 vCPUs (AMD EPYC, Intel Xeon).", "HSE06 single point, 4 runs (166 atoms): 445 to 542 s each on 16 vCPUs (AMD EPYC)."]}